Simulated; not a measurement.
{"material": "amorphous SiO₂/largely crystalline HfO₂ with an oxide layer of U", "family": "dipole layers between amorphous silica and largely crystalline hafnia", "design": {"dopant": "U", "codopant": null, "share": 50}, "added_cations_1e14_per_cm2": {"U": 7.26}, "method": "Learned potentials made this structure. NEP89 quenched the two films, and PET-MAD relaxed them, and then, with every mass set to 25 u, melted the middle of the stack at 5000 K, held it at 3200 K for 4.5 ps, cooled it to 1400 K in 9 ps and then to 100 K, and relaxed it. r²SCAN at 500 eV (PAW, Γ point, dipole correction) then relaxed it for up to 12 steps, towards 0.12 eV/Å. Atoms tagged 0 stayed where the potentials put them, and those tagged 2 moved as one body. The undoped stacks' and crystalline oxides' values were calculated beforehand in the DFT code, with the same PAW files. A threshold shift is the vacuum step of a blank, which is the same stack with a layer of HfO₂, less this stack's.", "check_against_measurements": "This method missed its check: for six elements, differences between mean shifts were 0.32 V off, where 0.25 was allowed and predicting no change gives 0.44. That supports a large change's direction, and not its size. The other quantities are unchecked. No measured shift was compared for U.", "limits": "There is no silicon channel, gate metal or fixed charge, and the layer was put at the interface by hand. The potentials have no explicit long-range electrostatics. PET-MAD's energies favour large dipoles more than r²SCAN's do, so it probably exaggerates differences between layers. The slab's free faces can set its gap. The melt's height is fixed by an assumed volume for each oxide, which the added thickness mostly repeats.", "note": "This is one small glass. Its step scatters from glass to glass by 0.6 to 1.2 V, depending on the layer, so only the mean of many is a prediction. A state's shares are as the DFT code divides it among the atoms, and another division would give other shares.", "zero_of_the_shifts": "The blank only adds HfO₂ to HfO₂, which should shift nothing, yet its vacuum step lies 0.26 ± 0.05 V from that of the stack with no layer, for an unknown cause. So the zero of these shifts is unsure by about that much, and those from the blank were mostly more negative than the measured ones.", "threshold_shift_of_all_cells_V": {"mean": -0.264, "standard_error": 0.067, "cells": 119, "mean_from_the_stack_with_no_layer": -0.005}, "r2SCAN": {"vacuum_step_hafnia_less_silica_eV": -0.716, "slab_gap_eV": 1.025, "highest_filled_state_shares": {"O": 0.95, "Si": 0.0, "Hf": 0.05, "U": 0.0}, "lowest_empty_state_shares": {"O": 0.07, "Si": 0.0, "Hf": 0.0, "U": 0.92}, "threshold_shift_V": -0.924, "largest_force_left_eV_per_angstrom": 0.085, "dopants": {"U": {"effective_coordination_number": 3.49, "oxygen_bond_angstrom": 1.938, "share_of_its_oxygens_on_Si": 0.28, "share_of_its_oxygens_on_Hf": 0.24}}, "Si_O_Si_bridges": 44, "oxygens_on_one_Si": 9, "O_O_bonds": 0}, "HSE06_on_that_structure": {"vacuum_step_hafnia_less_silica_eV": -0.696, "slab_gap_eV": 2.503}, "structure_from_the_learned_potentials": {"cell_angstrom": [10.5, 10.5, 31.0], "elements": "O O Si O Si O Si O O O O Si O Si O O Si O O O O O O Si O O O O Si O O O Si Si Si O O Si O O Si O Si O O Si Si O O Si O Si Si O Si Si O O O O O O O O O O O Si O O Si Si O O Hf Hf O O O Hf Hf O O O O Hf Hf O Hf O Hf Hf O O O O O O O Hf Hf O O O O O O O O O Hf Hf O O O Hf Hf O O Hf O Hf O O O O Hf O Hf Hf O Hf Hf O O O O O Hf O Hf O O O O O U O O O O O O U O O O U O U U O U O O O O U O O O O O U O O", "tags": "00001100111011010101000000110000100001011011001110101111010001100100101011122122111212212221211121221111211112211212122221222111222112221212122111111111111111111111111111111111", "positions_angstrom": [[2.664, 7.051, 7.688], [5.564, 3.476, 8.159], [6.219, 0.589, 7.189], [2.446, 10.055, 9.099], [5.883, 3.45, 11.393], [8.348, 0.714, 10.69], [6.163, 3.412, 6.659], [1.375, 8.033, 5.655], [7.764, 4.263, 13.699], [6.867, 6.802, 10.276], [0.207, 6.577, 12.304], [8.824, 4.387, 7.477], [5.91, 5.0, 11.808], [9.231, 3.641, 13.932], [7.292, 1.156, 8.301], [9.42, 6.874, 10.007], [5.41, 6.345, 6.165], [4.281, 6.781, 10.184], [6.736, 7.254, 5.856], [10.44, 10.327, 9.952], [0.376, 8.959, 7.906], [8.032, 5.595, 8.157], [9.531, 3.603, 8.717], [0.558, 3.048, 8.739], [3.46, 4.846, 8.738], [6.916, 9.828, 6.455], [7.728, 5.83, 16.018], [5.74, 0.752, 10.506], [0.179, 8.973, 6.308], [4.008, 6.889, 5.471], [3.392, 2.081, 8.759], [5.607, 4.732, 5.841], [10.121, 6.56, 13.823], [7.649, 8.38, 6.647], [3.836, 6.4, 8.615], [9.908, 4.815, 6.336], [5.872, 1.86, 6.192], [9.659, 0.042, 11.385], [5.21, 6.528, 7.764], [1.174, 8.091, 10.322], [0.598, 2.585, 11.808], [7.77, 8.082, 8.257], [5.584, 6.529, 11.195], [0.341, 1.019, 12.008], [9.162, 8.438, 6.009], [3.307, 0.58, 8.137], [8.03, 6.82, 9.2], [1.939, 2.913, 12.713], [9.579, 8.895, 11.804], [0.934, 4.253, 6.231], [8.544, 7.041, 13.707], [4.21, 3.451, 9.023], [7.154, 1.392, 9.913], [3.695, 9.121, 15.751], [1.015, 9.368, 9.313], [5.352, 0.798, 12.089], [0.987, 2.714, 5.609], [4.481, 3.37, 10.597], [1.383, 4.032, 7.76], [1.86, 5.415, 5.597], [4.829, 0.07, 7.885], [0.982, 3.005, 10.289], [9.854, 3.386, 12.433], [2.594, 0.757, 6.682], [7.766, 3.491, 6.677], [7.086, 2.958, 10.417], [0.278, 0.039, 5.802], [2.464, 6.873, 6.068], [5.714, 7.264, 12.613], [0.528, 1.597, 7.991], [10.343, 7.602, 11.11], [1.073, 1.298, 6.461], [4.573, 5.361, 19.826], [6.93, 5.764, 20.939], [8.717, 5.123, 21.44], [2.442, 8.742, 25.108], [0.972, 8.745, 23.715], [6.784, 4.854, 18.534], [8.943, 8.753, 23.507], [2.444, 1.74, 25.108], [5.935, 0.064, 19.751], [2.086, 0.659, 17.147], [4.68, 6.947, 21.972], [1.297, 10.493, 25.529], [2.501, 10.363, 21.342], [2.444, 5.238, 25.106], [10.36, 3.491, 23.992], [1.761, 5.314, 19.972], [7.697, 5.244, 25.092], [3.742, 6.991, 25.478], [5.106, 6.992, 24.002], [0.843, 0.117, 20.23], [3.74, 10.491, 25.483], [7.657, 0.45, 20.488], [6.89, 9.872, 17.88], [0.043, 6.388, 17.858], [8.943, 1.742, 23.51], [5.349, 7.561, 17.534], [0.975, 5.241, 23.709], [5.104, 10.492, 24.005], [5.966, 3.845, 20.098], [5.105, 5.162, 14.712], [0.412, 8.867, 19.599], [10.047, 6.703, 21.672], [3.689, 8.746, 23.522], [9.661, 4.89, 19.667], [0.504, 7.462, 14.818], [2.367, 3.473, 21.536], [7.963, 7.198, 18.817], [6.219, 8.743, 23.709], [5.108, 3.491, 24.002], [3.317, 5.427, 21.368], [1.605, 3.489, 18.073], [6.221, 1.74, 23.716], [4.498, 0.194, 18.12], [10.362, 6.992, 23.991], [3.783, 8.709, 21.464], [8.994, 6.996, 25.46], [6.551, 10.49, 25.527], [7.696, 8.744, 25.094], [8.947, 5.244, 23.507], [6.093, 6.827, 19.335], [1.296, 3.492, 25.529], [8.992, 10.495, 25.471], [3.693, 1.739, 23.522], [10.253, 0.194, 21.871], [0.511, 6.93, 19.927], [4.846, 3.585, 21.865], [7.698, 1.741, 25.098], [10.358, 10.495, 23.995], [3.741, 3.488, 25.478], [3.604, 1.796, 21.4], [8.873, 1.688, 21.387], [6.221, 5.244, 23.708], [6.552, 3.496, 25.523], [1.299, 6.99, 25.523], [7.556, 2.164, 17.571], [8.991, 3.494, 25.463], [0.93, 3.465, 20.075], [3.693, 5.238, 23.522], [8.547, 5.569, 17.877], [0.975, 1.743, 23.713], [6.553, 6.994, 25.522], [4.971, 0.068, 21.762], [6.12, 10.1, 12.822], [9.278, 9.662, 15.382], [3.053, 1.94, 14.056], [2.279, 1.728, 19.738], [9.857, 4.119, 16.908], [6.575, 8.265, 15.018], [10.128, 3.492, 21.857], [5.074, 1.948, 19.931], [4.19, 1.289, 15.426], [7.772, 9.442, 13.921], [5.265, 8.645, 20.01], [8.747, 0.27, 13.014], [1.493, 8.385, 17.274], [8.566, 0.944, 16.634], [2.342, 7.395, 20.995], [3.248, 2.022, 17.607], [1.235, 9.352, 15.836], [9.3, 2.404, 14.949], [5.364, 9.37, 16.656], [2.55, 5.756, 16.291], [4.455, 3.33, 17.788], [5.716, 2.351, 12.611], [1.487, 0.094, 14.479], [6.668, 5.999, 14.307], [10.157, 1.8, 19.822], [3.78, 0.731, 12.523], [6.917, 0.304, 15.407], [2.26, 3.036, 15.495], [10.197, 4.999, 14.4], [1.005, 4.935, 16.576], [10.182, 0.347, 17.385], [7.624, 3.281, 21.088]]}, "structure_after_r2SCAN": {"cell_angstrom": [10.5, 10.5, 31.0], "elements": "O O Si O Si O Si O O O O Si O Si O O Si O O O O O O Si O O O O Si O O O Si Si Si O O Si O O Si O Si O O Si Si O O Si O Si Si O Si Si O O O O O O O O O O O Si O O Si Si O O Hf Hf O O O Hf Hf O O O O Hf Hf O Hf O Hf Hf O O O O O O O Hf Hf O O O O O O O O O Hf Hf O O O Hf Hf O O Hf O Hf O O O O Hf O Hf Hf O Hf Hf O O O O O Hf O Hf O O O O O U O O O O O O U O O O U O U U O U O O O O U O O O O O U O O", "tags": "00001100111011010101000000110000100001011011001110101111010001100100101011122122111212212221211121221111211112211212122221222111222112221212122111111111111111111111111111111111", "positions_angstrom": [[2.664, 7.051, 7.688], [5.564, 3.476, 8.159], [6.219, 0.589, 7.189], [2.446, 10.055, 9.099], [5.887, 3.492, 11.386], [8.335, 0.753, 10.688], [6.163, 3.412, 6.659], [1.375, 8.033, 5.655], [7.801, 4.346, 13.734], [6.847, 6.809, 10.261], [0.236, 6.714, 12.361], [8.824, 4.387, 7.477], [5.909, 5.041, 11.81], [9.28, 3.739, 13.936], [7.292, 1.156, 8.301], [9.399, 6.883, 10.047], [5.41, 6.345, 6.165], [4.262, 6.798, 10.178], [6.736, 7.254, 5.856], [10.431, 10.366, 9.932], [0.376, 8.959, 7.906], [8.032, 5.595, 8.157], [9.531, 3.603, 8.717], [0.558, 3.048, 8.739], [3.46, 4.846, 8.738], [6.916, 9.828, 6.455], [7.508, 6.008, 16.036], [5.718, 0.807, 10.51], [0.179, 8.973, 6.308], [4.008, 6.889, 5.471], [3.392, 2.081, 8.759], [5.607, 4.732, 5.841], [10.13, 6.659, 13.866], [7.649, 8.38, 6.647], [3.836, 6.4, 8.615], [9.908, 4.815, 6.336], [5.872, 1.86, 6.192], [9.653, 0.088, 11.362], [5.21, 6.528, 7.764], [1.152, 8.129, 10.327], [0.61, 2.613, 11.811], [7.77, 8.082, 8.257], [5.564, 6.561, 11.181], [0.33, 1.05, 12.002], [9.162, 8.438, 6.009], [3.307, 0.58, 8.137], [8.026, 6.821, 9.202], [1.952, 2.961, 12.713], [9.544, 8.955, 11.789], [0.934, 4.253, 6.231], [8.546, 7.131, 13.742], [4.21, 3.451, 9.023], [7.141, 1.424, 9.908], [3.617, 9.391, 15.742], [1.004, 9.395, 9.307], [5.344, 0.859, 12.099], [0.987, 2.714, 5.609], [4.483, 3.396, 10.6], [1.383, 4.032, 7.76], [1.86, 5.415, 5.597], [4.829, 0.07, 7.885], [0.991, 3.014, 10.287], [9.874, 3.428, 12.436], [2.594, 0.757, 6.682], [7.766, 3.491, 6.677], [7.083, 2.994, 10.406], [0.278, 0.039, 5.802], [2.464, 6.873, 6.068], [5.683, 7.318, 12.593], [0.528, 1.597, 7.991], [10.324, 7.654, 11.121], [1.073, 1.298, 6.461], [4.365, 5.685, 19.819], [6.711, 6.08, 20.959], [8.503, 5.43, 21.446], [2.189, 9.06, 25.105], [0.718, 9.063, 23.711], [6.636, 5.114, 18.566], [8.689, 9.071, 23.504], [2.191, 2.058, 25.104], [5.708, 0.375, 19.79], [2.084, 0.944, 17.132], [4.45, 7.261, 21.959], [1.043, 10.811, 25.525], [2.283, 10.68, 21.32], [2.19, 5.556, 25.102], [10.106, 3.809, 23.989], [1.557, 5.631, 19.934], [7.443, 5.562, 25.089], [3.488, 7.309, 25.474], [4.853, 7.311, 23.999], [0.622, 0.441, 20.217], [3.487, 10.809, 25.48], [7.451, 0.825, 20.409], [6.805, 10.177, 17.817], [-0.13, 6.758, 17.901], [8.69, 2.061, 23.507], [5.234, 7.915, 17.526], [0.722, 5.559, 23.706], [4.851, 10.81, 24.001], [5.741, 4.155, 20.114], [5.091, 5.138, 14.59], [0.21, 9.192, 19.59], [9.815, 7.015, 21.656], [3.435, 9.064, 23.519], [9.452, 5.161, 19.655], [0.464, 7.491, 14.969], [2.125, 3.784, 21.518], [7.759, 7.493, 18.808], [5.965, 9.062, 23.705], [4.854, 3.81, 23.998], [3.098, 5.74, 21.361], [1.468, 3.787, 18.013], [5.967, 2.059, 23.712], [4.431, 0.474, 18.089], [10.108, 7.311, 23.987], [3.557, 9.018, 21.47], [8.74, 7.314, 25.457], [6.297, 10.808, 25.523], [7.442, 9.062, 25.09], [8.693, 5.562, 23.504], [5.895, 7.139, 19.384], [1.043, 3.811, 25.525], [8.738, 10.813, 25.467], [3.439, 2.057, 23.518], [10.026, 0.522, 21.847], [0.32, 7.271, 19.952], [4.598, 3.905, 21.851], [7.445, 2.059, 25.094], [10.105, 10.813, 23.992], [3.487, 3.806, 25.474], [3.362, 2.117, 21.399], [8.667, 2.025, 21.374], [5.967, 5.562, 23.704], [6.298, 3.814, 25.52], [1.045, 7.308, 25.52], [7.579, 2.43, 17.316], [8.738, 3.812, 25.46], [0.715, 3.785, 20.04], [3.439, 5.556, 23.518], [8.37, 5.856, 17.919], [0.721, 2.062, 23.71], [6.299, 7.312, 25.518], [4.75, 0.386, 21.74], [6.125, 10.168, 12.815], [9.296, 9.858, 15.396], [3.117, 2.094, 14.087], [2.074, 2.044, 19.708], [9.734, 4.55, 16.86], [6.558, 8.402, 15.003], [9.908, 3.8, 21.837], [4.826, 2.258, 19.908], [4.292, 1.54, 15.462], [7.773, 9.509, 13.917], [5.083, 8.946, 20.03], [8.732, 0.33, 13.005], [1.51, 8.66, 17.351], [8.588, 1.116, 16.584], [2.122, 7.707, 21.001], [3.158, 2.345, 17.661], [1.21, 9.617, 15.915], [9.388, 2.521, 14.977], [5.312, 9.672, 16.609], [2.529, 6.028, 16.483], [4.328, 3.69, 17.809], [5.716, 2.408, 12.616], [1.475, 0.331, 14.54], [6.626, 6.059, 14.265], [9.937, 2.121, 19.78], [3.782, 0.806, 12.596], [6.945, 0.423, 15.322], [2.335, 3.208, 15.45], [10.241, 5.083, 14.364], [0.898, 5.363, 16.626], [10.242, 0.486, 17.342], [7.393, 3.6, 21.106]]}, "run_times": ["melt and quench of 2 cells with the learned potential PET-MAD, 64 runs (176 atoms): 2,322 to 5,152 s each on 4 vCPUs (AMD EPYC, Intel Xeon).", "r²SCAN relaxation, 127 runs (176 atoms): 468 to 9,899 s each on 16 vCPUs (AMD EPYC, Intel Xeon).", "HSE06 single point, 4 runs (176 atoms): 691 to 1,403 s each on 16 vCPUs (AMD EPYC, Intel Xeon)."]}